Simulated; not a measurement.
{"formula": "Ba2Pd6CuSb", "space_group": "C2/m", "property": "orbital make-up of the electronic states", "method": {"name": "r²SCAN, with Löwdin's projections of the states", "program": "our DFT code", "known_error": "In our tests on 61 crystals, our DFT code and VASP agreed within 0.05 eV on a centre and 1 point on a share nine times in ten, but another choice of orbitals often changes a share by 10 to 60% of itself, and typically moves a centre by 0.1 eV, or by 0.3 for an early metal's d and 0.7 for a metal's p."}, "notes": ["Our DFT code projects the states on free atoms' orbitals, made orthogonal by Löwdin's method, and our own script averages over energy, so counts and shares are approximate.", "A shell's centre is the mean energy of the middle 80% of its filled states, over all its element's atoms, and its marks are the means around their 10% and 90% points. Its count includes its share of the bonds, so a formally empty shell has one too.", "Energies are from the Fermi level, and states are counted down to −12 eV, or −17 for Ba 5p, Sb 5s and Sb 5p. A shell may have gaps between its marks, so its centre is a mean and needn't be a level. Weight in a distant band can pull a mark far out, and the centre too.", "Densities of states are of both spins, and are converged to about 5%, except beside narrow peaks and in dips. Those at the Fermi level are averaged over about 0.1 eV, so beside a steep edge they take in its tail.", "The rest of the states lies in shells that aren't named, such as most elements' outer s, or in no orbital, as between the atoms. Most metals' empty p shells aren't projected on, so their neighbours' counts and shares take in part of that weight.", "The empty d shell of Ba is projected on for the shares, and not for the counts.", "The d shell of Ba is wide enough to take in part of the neighbours' states, so its weight at the Fermi level can be too high.", "These states are calculated without spin–orbit coupling, which would split Ba 5p and Sb 5p."], "structure": {"cell": {"a": 12.544, "b": 5.665, "c": 8.582, "beta": 132.5}, "sites": [["Ba", "4i", 0.2638, 0, 0.7198], ["Pd", "4i", 0.2452, 0, 0.1038], ["Pd", "8j", 0.0199, 0.2396, 0.7676], ["Cu", "2a", 0, 0, 0], ["Sb", "2d", 0, 0.5, 0.5]], "relaxed_in": "r²SCAN", "starting_structure": "a calculated one from the Alexandria database"}, "values": {"filled_shells": {"Ba 5p": {"electrons_per_atom": 6.0, "centre_eV": -13.37, "lower_mark_eV": -13.5, "upper_mark_eV": -13.0}, "Pd 4d": {"electrons_per_atom": 9.5, "centre_eV": -2.58, "lower_mark_eV": -4.1, "upper_mark_eV": -1.2}, "Cu 3d": {"electrons_per_atom": 9.8, "centre_eV": -2.31, "lower_mark_eV": -3.6, "upper_mark_eV": -1.3}, "Sb 5s": {"electrons_per_atom": 1.6, "centre_eV": -10.11, "lower_mark_eV": -10.5, "upper_mark_eV": -4.6}, "Sb 5p": {"electrons_per_atom": 3.5, "centre_eV": -3.61, "lower_mark_eV": -5.8, "upper_mark_eV": -0.7}}, "states_at_the_fermi_level_per_eV_per_atom": 0.34, "mean_states_per_eV_per_atom_in_ranges_from_the_fermi_level": {"−1.5 to 0 eV": 0.89, "−0.3 to 0 eV": 0.38, "0 to 0.3 eV": 0.4, "0 to 1.5 eV": 0.35}, "shares_at_the_fermi_level_percent": {"Pd 4d": 37, "Sb 5p": 19, "Ba 5d": 10, "Cu 3d": 4, "Sb 5s": 1, "the rest": 29}, "states_at_the_fermi_level_per_eV_per_atom_of_its_element": {"Ba 5d": 0.17, "Pd 4d": 0.21, "Cu 3d": 0.14, "Sb 5s": 0.033, "Sb 5p": 0.65}}, "ground_state": {"method": "r²SCAN", "program": "our DFT code", "energy_above_hull_meV_per_atom": 75, "magnetic_order": "none"}, "notes_on_the_results": {"notes": ["Within 1.5 eV of the Fermi level the density of states, per eV and atom and averaged over about 0.1 eV, is highest (2.66) at the lower end of that range. Within 1.5 eV of the Fermi level it is lowest (0.25) at +0.60 eV."]}, "run_times": {"this_property": ["Our DFT code, r²SCAN single point with density of states, 2 runs (10 atoms, 8×8×8 k-mesh, 14×14×14 k-mesh for the density of states): 2.1 to 2.8 min each on 16 vCPUs (Intel Xeon).", "Of these, the runs added for the analysis of the shells (methods run: r²SCAN) used 34 vCPU-minutes.", "Of these, the runs added for the analysis of the Fermi level (methods run: r²SCAN) used 45 vCPU-minutes.", "A calculation may also rest on runs that weren't added for it."]}}